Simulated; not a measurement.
{"formula": "Sr2SnAs2", "space_group": "P4/mbm", "property": "plasma frequency and Fermi velocity", "method": {"name": "r²SCAN+rVV10", "program": "The DFT code and BoltzTraP2 26.3.1", "known_error": "In our tests on 28 metals, its plasma frequencies missed the measured ones by 13% in the median and were mostly too high, most of all in the magnets Fe and FeSn, at 1.7 and 2.6 times the measured."}, "notes": ["BoltzTraP2 interpolated the bands from 210 irreducible k-points. The sums over the Fermi surface are at 300 K, without spin–orbit coupling. The plasma frequency is Drude's, unscreened. All electrons are taken to have one mean free path λ, which isn't calculated. Correlations that make electrons heavier are left out."], "structure": {"cell": {"a": 7.833, "c": 4.471}, "sites": [["Sr", "4g", 0.1778, 0.6778, 0], ["Sn", "2b", 0, 0, 0.5], ["As", "4h", 0.3811, 0.8811, 0.5]], "relaxed_in": "r²SCAN+rVV10", "starting_structure": "a calculated one from the Alexandria database"}, "values": {"plasma_frequency_eV": 3.34, "rms_fermi_velocity_1e5_m_per_s": 5.25, "resistivity_times_mean_free_path_1e-16_ohm_m2": 25.3, "lowest_plasma_frequency_eV": 3.26, "highest_plasma_frequency_eV": 3.37, "resistivity_times_mean_free_path_along_best_axis_1e-16_ohm_m2": 24.7, "resistivity_times_mean_free_path_along_worst_axis_1e-16_ohm_m2": 26.8}, "ground_state": {"method": "r²SCAN+rVV10", "program": "dft", "energy_above_hull_meV_per_atom": 133, "magnetic_order": "none"}, "notes_on_the_results": {"notes": ["The plasma frequency is 3.37 eV in the ab plane and 3.26 along c, with a root mean square of 3.34. On their own k-mesh, these sums have 0.42 states per eV and atom at the Fermi level.", "The resistivity times λ is 24.7 × 10⁻¹⁶ Ω m² in the ab plane and 26.8 along c, with a harmonic mean of 25.3."]}, "run_times": {"this_property": ["r²SCAN+rVV10 single point with band energies, 5 runs (10 atoms, 160 k-points): from 7 s (bands at 40 k-points) to 22 s (bands at 320 k-points) on 16 vCPUs, summing to 64 s.", "BoltzTraP2, band interpolation and Boltzmann transport, 3 runs (10 atoms): from 3 s (4 bands, 40 irreducible k-points) to 6 s (5 bands, 90 irreducible k-points) on 4 vCPUs (AMD EPYC), summing to 13 s.", "Together these used 18 vCPU-minutes."]}}